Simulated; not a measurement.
{"material": "amorphous SiO₂/largely crystalline HfO₂ with an oxide layer of 75% Ti and 25% Y", "family": "dipole layers between amorphous silica and largely crystalline hafnia", "design": {"dopant": "Ti", "codopant": "Y", "share": 25}, "added_cations_1e14_per_cm2": {"Ti": 5.44, "Y": 1.81}, "method": "Learned potentials made this structure. NEP89 quenched the two films, and PET-MAD relaxed them, and then, with every mass set to 25 u, melted the middle of the stack at 5000 K, held it at 3200 K for 4.5 ps, cooled it to 1400 K in 9 ps and then to 100 K, and relaxed it. r²SCAN at 500 eV (PAW, Γ point, dipole correction) then relaxed it for up to 12 steps, towards 0.12 eV/Å. Atoms tagged 0 stayed where the potentials put them, and those tagged 2 moved as one body. The undoped stacks' and crystalline oxides' values were calculated beforehand in the DFT code, with the same PAW files. A threshold shift is the vacuum step of a blank, which is the same stack with a layer of HfO₂, less this stack's.", "check_against_measurements": "This method missed its check: for six elements, differences between mean shifts were 0.32 V off, where 0.25 was allowed and predicting no change gives 0.44. That supports a large change's direction, and not its size. The other quantities are unchecked. Measured with Ti alone, in other stacks: about +0.25 V for 1 nm of its oxide (Maeng et al., Applied Physics Letters 96, 082905, 2010). Measured with Y alone, in other stacks: −0.14 V for 0.1 nm of its oxide, and −0.22 V for 0.7 nm (Zheng et al., IEEE Transactions on Electron Devices, 2022).", "limits": "There is no silicon channel, gate metal or fixed charge, and the layer was put at the interface by hand. The potentials have no explicit long-range electrostatics. PET-MAD's energies favour large dipoles more than r²SCAN's do, so it probably exaggerates differences between layers. The slab's free faces can set its gap. The melt's height is fixed by an assumed volume for each oxide, which the added thickness mostly repeats.", "note": "This is one small glass. Its step scatters from glass to glass by 0.6 to 1.2 V, depending on the layer, so only the mean of many is a prediction. A state's shares are as the DFT code divides it among the atoms, and another division would give other shares.", "zero_of_the_shifts": "The blank only adds HfO₂ to HfO₂, which should shift nothing, yet its vacuum step lies 0.26 ± 0.05 V from that of the stack with no layer, for an unknown cause. So the zero of these shifts is unsure by about that much, and those from the blank were mostly more negative than the measured ones. This layer's mean shift is negative from the blank and positive from the stack with no layer, so the calculation doesn't show which way it moves a threshold.", "threshold_shift_of_all_cells_V": {"mean": -0.105, "standard_error": 0.063, "cells": 127, "mean_from_the_stack_with_no_layer": 0.158}, "r2SCAN": {"vacuum_step_hafnia_less_silica_eV": -2.566, "slab_gap_eV": 3.298, "highest_filled_state_shares": {"O": 0.96, "Si": 0.03, "Hf": 0.0, "Ti": 0.0, "Y": 0.01}, "lowest_empty_state_shares": {"O": 0.2, "Si": 0.01, "Hf": 0.04, "Ti": 0.75, "Y": 0.0}, "threshold_shift_V": 1.149, "largest_force_left_eV_per_angstrom": 0.061, "dopants": {"Ti": {"effective_coordination_number": 4.39, "oxygen_bond_angstrom": 1.873, "share_of_its_oxygens_on_Si": 0.41, "share_of_its_oxygens_on_Hf": 0.45}, "Y": {"effective_coordination_number": 4.33, "oxygen_bond_angstrom": 2.255, "share_of_its_oxygens_on_Si": 0.4, "share_of_its_oxygens_on_Hf": 0.5}}, "Si_O_Si_bridges": 39, "oxygens_on_one_Si": 18, "O_O_bonds": 0}, "structure_from_the_learned_potentials": {"cell_angstrom": [10.5, 10.5, 29.0], "elements": "O O O O O O Si O O O O O Si Si O O Si O O Si O O Si Si O O O Si O Si Si O O O O O Si O O O Si O O Si Si Si O Si Si Si Si Si O O Si Si O O O O O Si O O Si O O O O O O O Hf O Hf Hf O Hf Hf Hf O Hf O O O O O O O Hf Hf O Hf Hf O O O O Hf O O O Hf O O O O Hf O O O O O Hf O O O Hf Hf Hf O Hf O O O Hf Hf O O O O O O O O O O Hf Hf O O O Hf O O O O Ti O Ti Ti Ti O O O O Ti O O Ti O O O Y Y O O", "tags": "11011101000011110100001111110101011001101010001011111001111110011000000121112121222212212121211121221121211211122111211112222122112212222121112211111111111111111111111", "positions_angstrom": [[6.609, 3.668, 10.994], [4.002, 9.197, 14.243], [5.738, 10.232, 6.258], [3.107, 7.812, 18.71], [1.592, 7.269, 12.089], [5.001, 2.443, 9.408], [6.43, 6.566, 7.486], [9.691, 6.56, 11.442], [1.25, 0.537, 7.371], [0.655, 1.933, 5.25], [3.642, 8.702, 6.696], [6.142, 5.999, 9.008], [5.604, 3.354, 16.567], [5.151, 6.882, 10.03], [10.055, 1.355, 9.081], [5.263, 9.275, 16.654], [0.728, 7.141, 7.887], [2.331, 2.012, 9.244], [9.621, 7.134, 5.34], [8.644, 1.46, 8.225], [10.139, 5.967, 7.644], [3.02, 0.403, 5.578], [4.196, 5.475, 12.654], [0.386, 2.879, 14.731], [7.048, 7.49, 18.229], [6.674, 0.939, 10.844], [5.858, 8.087, 10.824], [1.62, 3.835, 12.202], [0.461, 9.756, 5.145], [4.71, 7.73, 14.815], [0.999, 1.764, 8.407], [5.383, 4.517, 13.188], [2.16, 6.698, 7.234], [0.916, 7.14, 9.516], [6.047, 0.295, 13.954], [4.944, 6.432, 6.772], [1.363, 0.512, 5.754], [7.656, 2.494, 8.967], [0.32, 0.486, 17.613], [7.773, 0.113, 7.999], [3.816, 1.359, 9.381], [8.379, 9.39, 5.828], [1.405, 1.668, 15.05], [7.14, 9.61, 6.886], [4.124, 10.233, 6.635], [3.674, 7.267, 7.407], [2.52, 2.639, 17.649], [10.28, 2.947, 6.235], [0.735, 6.45, 10.972], [8.799, 6.566, 12.79], [2.844, 0.943, 12.1], [6.496, 2.338, 10.086], [7.592, 5.555, 12.534], [0.056, 8.493, 7.291], [9.87, 8.713, 5.839], [4.512, 0.314, 14.482], [2.073, 2.338, 11.788], [2.034, 10.103, 12.449], [9.265, 5.15, 17.036], [7.556, 2.915, 13.254], [0.413, 3.518, 13.259], [9.252, 5.818, 6.288], [8.962, 2.128, 6.773], [8.305, 8.142, 12.968], [6.814, 4.146, 12.506], [9.746, 4.379, 5.644], [3.961, 7.389, 9.002], [6.796, 8.162, 7.549], [7.65, 5.815, 6.693], [4.055, 0.388, 8.129], [0.745, 3.134, 7.551], [3.772, 0.58, 10.808], [5.138, 6.718, 22.325], [0.872, 4.074, 15.779], [2.038, 0.716, 16.682], [6.998, 2.536, 19.572], [5.138, 2.834, 23.798], [7.201, 8.798, 19.751], [3.388, 4.13, 23.428], [1.945, 8.477, 13.564], [1.638, 2.834, 23.8], [6.889, 9.381, 23.426], [10.388, 0.351, 22.04], [6.888, 2.88, 21.844], [7.74, 4.375, 19.697], [5.14, 8.086, 23.796], [5.138, 0.026, 23.85], [3.277, 0.373, 18.593], [3.386, 2.879, 21.843], [10.444, 7.962, 19.566], [3.388, 9.38, 23.426], [9.118, 9.513, 19.663], [6.886, 4.13, 23.428], [6.441, 5.617, 18.915], [5.244, 9.516, 19.737], [1.654, 1.587, 20.262], [3.388, 0.352, 22.036], [7.903, 2.545, 17.764], [8.636, 6.716, 22.326], [10.392, 8.13, 21.839], [1.21, 9.54, 19.897], [8.766, 6.9, 20.192], [10.388, 9.378, 23.427], [8.604, 1.546, 20.23], [3.389, 5.602, 22.039], [7.122, 10.173, 18.212], [5.171, 1.686, 20.238], [1.638, 6.716, 22.324], [9.389, 2.497, 15.297], [2.195, 9.275, 16.308], [6.222, 4.738, 17.172], [8.638, 8.085, 23.797], [8.638, 0.027, 23.855], [5.194, 0.246, 17.883], [1.382, 6.578, 20.265], [0.409, 7.332, 17.714], [10.389, 2.878, 21.846], [10.425, 0.768, 19.465], [7.167, 8.752, 16.521], [3.383, 2.601, 19.571], [3.768, 1.239, 13.396], [5.139, 1.467, 22.325], [3.389, 8.129, 21.841], [1.638, 5.276, 23.851], [5.138, 5.276, 23.852], [3.258, 5.849, 19.553], [1.638, 1.466, 22.328], [8.639, 2.835, 23.801], [5.357, 2.335, 17.885], [4.681, 4.344, 19.383], [8.634, 5.276, 23.854], [6.887, 5.602, 22.038], [2.122, 4.186, 19.925], [6.892, 8.131, 21.84], [1.638, 8.084, 23.795], [6.89, 0.354, 22.038], [1.639, 0.025, 23.853], [3.231, 9.303, 19.944], [10.387, 4.13, 23.43], [6.3, 7.781, 14.906], [5.147, 6.677, 20.179], [10.342, 2.91, 18.568], [8.64, 1.467, 22.329], [10.386, 5.602, 22.04], [6.483, 2.464, 15.558], [4.426, 5.86, 11.102], [1.118, 4.84, 11.022], [2.247, 7.566, 16.829], [3.888, 7.133, 16.053], [2.563, 4.093, 16.574], [9.316, 3.318, 17.089], [9.044, 9.378, 14.24], [2.594, 5.532, 17.642], [8.507, 0.293, 13.184], [2.833, 4.633, 12.928], [8.072, 10.331, 15.594], [7.601, 1.522, 14.411], [4.19, 3.804, 15.869], [8.947, 7.936, 15.825], [10.045, 6.494, 15.879], [9.58, 6.087, 14.138], [4.101, 6.875, 13.522], [4.093, 0.845, 15.961], [10.48, 4.489, 19.976], [6.728, 9.702, 11.96], [1.32, 6.994, 15.283], [0.282, 9.278, 14.197]]}, "structure_after_r2SCAN": {"cell_angstrom": [10.5, 10.5, 29.0], "elements": "O O O O O O Si O O O O O Si Si O O Si O O Si O O Si Si O O O Si O Si Si O O O O O Si O O O Si O O Si Si Si O Si Si Si Si Si O O Si Si O O O O O Si O O Si O O O O O O O Hf O Hf Hf O Hf Hf Hf O Hf O O O O O O O Hf Hf O Hf Hf O O O O Hf O O O Hf O O O O Hf O O O O O Hf O O O Hf Hf Hf O Hf O O O Hf Hf O O O O O O O O O O Hf Hf O O O Hf O O O O Ti O Ti Ti Ti O O O O Ti O O Ti O O O Y Y O O", "tags": "11011101000011110100001111110101011001101010001011111001111110011000000121112121222212212121211121221121211211122111211112222122112212222121112211111111111111111111111", "positions_angstrom": [[6.542, 3.732, 10.954], [3.983, 9.274, 14.172], [5.738, 10.232, 6.258], [3.017, 8.058, 18.652], [1.618, 7.263, 12.057], [5.002, 2.49, 9.333], [6.43, 6.566, 7.486], [9.709, 6.582, 11.448], [1.25, 0.537, 7.371], [0.655, 1.933, 5.25], [3.642, 8.702, 6.696], [6.142, 5.999, 9.008], [5.57, 3.516, 16.443], [5.152, 6.888, 10.018], [10.054, 1.346, 9.081], [5.247, 9.477, 16.502], [0.728, 7.141, 7.887], [2.336, 2.035, 9.224], [9.621, 7.134, 5.34], [8.644, 1.46, 8.225], [10.139, 5.967, 7.644], [3.02, 0.403, 5.578], [4.171, 5.511, 12.652], [0.316, 3.011, 14.644], [6.968, 7.694, 18.132], [6.634, 1.008, 10.817], [5.857, 8.103, 10.8], [1.604, 3.874, 12.138], [0.461, 9.756, 5.145], [4.672, 7.818, 14.782], [0.999, 1.764, 8.407], [5.377, 4.576, 13.191], [2.16, 6.698, 7.234], [0.905, 7.186, 9.507], [6.022, 0.375, 13.905], [4.944, 6.432, 6.772], [1.363, 0.512, 5.754], [7.676, 2.518, 8.963], [0.274, 0.712, 17.555], [7.773, 0.113, 7.999], [3.825, 1.399, 9.34], [8.379, 9.39, 5.828], [1.314, 1.784, 14.957], [7.14, 9.61, 6.886], [4.124, 10.233, 6.635], [3.674, 7.267, 7.407], [2.45, 2.884, 17.528], [10.28, 2.947, 6.235], [0.741, 6.47, 10.942], [8.777, 6.614, 12.762], [2.822, 0.986, 12.034], [6.479, 2.401, 10.041], [7.567, 5.615, 12.482], [0.056, 8.493, 7.291], [9.87, 8.713, 5.839], [4.485, 0.393, 14.426], [2.021, 2.365, 11.74], [2.026, 10.125, 12.336], [9.318, 5.305, 17.11], [7.56, 2.987, 13.179], [0.355, 3.617, 13.162], [9.252, 5.818, 6.288], [8.962, 2.128, 6.773], [8.289, 8.191, 12.927], [6.785, 4.21, 12.456], [9.746, 4.379, 5.644], [3.961, 7.389, 9.002], [6.796, 8.162, 7.549], [7.65, 5.815, 6.693], [4.055, 0.388, 8.129], [0.745, 3.134, 7.551], [3.796, 0.642, 10.779], [5.041, 7.009, 22.237], [0.804, 4.212, 15.679], [1.987, 0.905, 16.605], [6.898, 2.776, 19.477], [5.04, 3.125, 23.71], [7.124, 9.024, 19.643], [3.29, 4.421, 23.34], [1.965, 8.527, 13.466], [1.541, 3.126, 23.712], [6.792, 9.672, 23.338], [10.291, 0.643, 21.952], [6.791, 3.172, 21.756], [7.597, 4.634, 19.592], [5.043, 8.378, 23.708], [5.04, 0.318, 23.762], [3.211, 0.602, 18.475], [3.289, 3.171, 21.755], [10.371, 8.244, 19.485], [3.291, 9.672, 23.338], [9.031, 9.779, 19.58], [6.788, 4.422, 23.34], [6.309, 5.833, 18.762], [5.176, 9.762, 19.626], [1.588, 1.826, 20.177], [3.291, 0.644, 21.948], [7.863, 2.731, 17.694], [8.539, 7.008, 22.238], [10.294, 8.422, 21.751], [1.138, 9.799, 19.833], [8.69, 7.176, 20.108], [10.291, 9.669, 23.339], [8.497, 1.812, 20.157], [3.292, 5.894, 21.951], [7.061, 10.369, 18.09], [5.059, 1.964, 20.157], [1.54, 7.008, 22.236], [9.325, 2.644, 15.231], [2.127, 9.462, 16.218], [6.224, 4.896, 17.032], [8.541, 8.377, 23.709], [8.54, 0.318, 23.767], [5.143, 0.442, 17.746], [1.279, 6.847, 20.183], [0.352, 7.574, 17.654], [10.292, 3.169, 21.758], [10.334, 1.032, 19.395], [7.138, 8.907, 16.415], [3.272, 2.852, 19.456], [3.713, 1.289, 13.345], [5.042, 1.758, 22.237], [3.292, 8.421, 21.753], [1.54, 5.567, 23.763], [5.04, 5.568, 23.764], [3.148, 6.089, 19.473], [1.541, 1.758, 22.239], [8.542, 3.127, 23.712], [5.31, 2.532, 17.782], [4.554, 4.599, 19.201], [8.537, 5.568, 23.766], [6.789, 5.894, 21.95], [2.003, 4.438, 19.846], [6.794, 8.422, 21.752], [1.54, 8.376, 23.707], [6.793, 0.646, 21.95], [1.542, 0.317, 23.765], [3.16, 9.575, 19.854], [10.29, 4.422, 23.342], [6.264, 7.844, 14.87], [5.056, 6.907, 20.093], [10.267, 3.095, 18.554], [8.543, 1.759, 22.241], [10.288, 5.894, 21.952], [6.427, 2.562, 15.471], [4.42, 5.898, 11.109], [1.141, 4.872, 10.945], [2.171, 7.768, 16.784], [3.843, 7.307, 16.052], [2.515, 4.333, 16.45], [9.292, 3.469, 17.028], [9.042, 9.47, 14.133], [2.467, 5.74, 17.571], [8.477, 0.37, 13.09], [2.816, 4.646, 12.903], [8.09, 10.454, 15.502], [7.565, 1.597, 14.335], [4.151, 3.999, 15.78], [8.912, 8.052, 15.754], [10.016, 6.621, 15.84], [9.522, 6.136, 14.136], [4.038, 6.908, 13.538], [4.036, 1.001, 15.874], [10.349, 4.804, 19.829], [6.709, 9.749, 11.872], [1.286, 7.096, 15.255], [0.274, 9.301, 14.069]]}, "run_times": ["melt and quench of 2 cells with the learned potential PET-MAD, 64 runs (167 atoms): 3,027 to 7,310 s each on 4 vCPUs (AMD EPYC, Intel Xeon).", "r²SCAN relaxation, 128 runs (167 atoms): 113 to 884 s each on 16 vCPUs (AMD EPYC, Intel Xeon).", "HSE06 single point, 4 runs (167 atoms): 478 to 940 s each on 16 vCPUs (AMD EPYC, Intel Xeon)."]}